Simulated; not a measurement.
{"formula": "Ca2Au3Ga4Sn", "space_group": "P-4m2", "property": "relaxed structure and formation energy", "method": {"name": "r²SCAN", "program": "our DFT code", "known_error": "On alloys and other crystals with few anions or none in our tests, it missed measured formation enthalpies by 0.05 eV per atom and volumes by 1.5% on average. Its competing phases and elements may have used any of our builds. Put on one zero, their energies agreed within 0.13 meV per atom in nine of ten, but about one magnetic run in fifty ended in another state."}, "notes": ["A learned potential took the relaxation's first steps, and DFT finished it. No distortion of lower symmetry was looked for, except any that an order of spins or orbitals brings, so the crystal may be unstable against one.", "The values with spin–orbit coupling rest on a further run, with no atom moved. All the others leave it out. In our tests on six compounds, our DFT code and VASP differed by 0.01 eV per atom on average in the coupling's effect on the formation energy.", "The hull is built from a list of measured and predicted phases of these elements, in the same method. Most of those were relaxed by a learned potential and then loosely by DFT, which in a few left the potential's cell as it was.", "In our tests the cohesive energies of 22 transition metals missed by 0.4 eV per atom on average, and a compound carries its elements' errors in proportion.", "The states at the Fermi level are averaged over about 0.1 eV.", "A label such as Au1 counts that element's sites, in the structure's order.", "The formation energy is relative to fcc Ca, fcc Au, α-Ga and grey Sn.", "Our list of phases has no other structure of this formula, so none was compared.", "r²SCAN puts grey tin, the reference for Sn, about 0.1 eV per atom too far below white tin, the metal (against the real difference in Mehl et al., arXiv:2010.07168). So a metal's formation energy can be about 0.1 eV too high for each Sn atom, as our fit to measured intermetallics also finds, with a wide scatter. That changes its energy above the hull only where elemental Sn is a competing phase."], "values": {"formation_energy_eV_per_atom": -0.549, "energy_above_hull_meV_per_atom": 24, "cohesive_energy_eV_per_atom": 3.45, "band_gap_eV": 0.0, "states_at_fermi_level_per_eV_per_atom": 0.34, "unenhanced_sommerfeld_coefficient_mJ_per_K2_per_mol_of_atoms": 0.8, "density_g_per_cm3": 8.5, "volume_Å3_per_atom": 20.87, "magnetic_order": "none", "formation_energy_with_spin_orbit_eV_per_atom": -0.566, "band_gap_with_spin_orbit_eV": 0.0, "states_at_fermi_level_with_spin_orbit_per_eV_per_atom": 0.34, "dimensions_of_bonding": 3, "is_polar": false, "nearest_neighbours_Å": {"Au–Ga": 2.48, "Ga–Sn": 2.73, "Ca–Au": 3.28}, "neighbours": {"Ca": "6 Au (4 at 3.28 and 2 at 3.63 Å), 8 Ga (4 at 3.29 and 4 at 3.46 Å) and 2 Sn at 3.63 Å", "Au1": "4 Ga at 2.73 Å, 4 Sn at 3.04 Å and 4 Ca at 3.63 Å [distorted cuboctahedron]", "Au2": "5 Ga (1 at 2.48 and 4 at 2.61 Å) and 4 Ca at 3.28 Å", "Ga1 and Ga2": "4 Au at 2.61 Å, 4 Ga at 3.04 Å and 4 Ca at 3.46 Å [distorted cuboctahedron]", "Ga3": "3 Au (1 at 2.48 and 2 at 2.73 Å), 2 Sn at 2.73 Å and 4 Ca at 3.29 Å", "Sn": "4 Ga at 2.73 Å, 4 Au at 3.04 Å and 4 Ca at 3.63 Å [distorted cuboctahedron]"}, "lowest_mixture_of_other_formulas": [{"formula": "Ca2Au3Ga5", "space_group": "Ibam", "share_of_atoms": 0.333, "formation_energy_eV_per_atom": -0.584, "structure_is_from": "Alexandria"}, {"formula": "CaAuSn", "space_group": "Pnma", "share_of_atoms": 0.3, "formation_energy_eV_per_atom": -0.802, "structure_is_from": "the Materials Project"}, {"formula": "AuGa2", "space_group": "Fm-3m", "share_of_atoms": 0.2, "formation_energy_eV_per_atom": -0.225, "structure_is_from": "the Materials Project"}, {"formula": "CaAuGa3", "space_group": "Cmcm", "share_of_atoms": 0.167, "formation_energy_eV_per_atom": -0.56, "structure_is_by_analogy": true}], "energy_above_that_mixture_meV_per_atom": 24}, "structure": {"cell": {"a": 4.301, "c": 11.286}, "sites": [["Ca", "2g", 0, 0.5, 0.2593], ["Au", "1a", 0, 0, 0], ["Au", "2g", 0, 0.5, 0.6307], ["Ga", "1c", 0.5, 0.5, 0.5], ["Ga", "1d", 0, 0, 0.5], ["Ga", "2g", 0, 0.5, 0.8508], ["Sn", "1b", 0.5, 0.5, 0]], "relaxed_in": "r²SCAN", "before_relaxation": {"source": "a calculated one from the Alexandria database", "space_group": "P-4m2", "cell": {"a": 4.369, "c": 11.345}, "sites": [["Ca", "2g", 0, 0.5, 0.2588], ["Au", "1a", 0, 0, 0], ["Au", "2g", 0, 0.5, 0.6299], ["Ga", "1c", 0.5, 0.5, 0.5], ["Ga", "1d", 0, 0, 0.5], ["Ga", "2g", 0, 0.5, 0.8509], ["Sn", "1b", 0.5, 0.5, 0]]}}, "notes_on_the_results": {"notes": ["No lower state came from starting with parallel spins."]}, "run_times": {"relaxation_and_ground_state": ["The learned potential PET-MAD, first guess at the structure, which DFT may not use (10 atoms): 11 s on 4 vCPUs (AMD EPYC).", "Our DFT code, r²SCAN single point, 5 runs (10 atoms): from 7 s (144 k-points, light settings) to 17 s (384 k-points) on 4 vCPUs (AMD EPYC), summing to 62 s.", "Our DFT code, r²SCAN relaxation (10 atoms, 196 k-points, 5 steps): 13 s on 16 vCPUs (AMD EPYC).", "Our DFT code, r²SCAN single point with band energies (10 atoms, 256 k-points, bands at 121 k-points): 15 s on 16 vCPUs (AMD EPYC).", "Our DFT code, r²SCAN single point with density of states (10 atoms, 147 k-points, 1,176-point k-mesh for the density of states): 16 s on 16 vCPUs (AMD EPYC).", "Our DFT code, r²SCAN+SOC single point with density of states (10 atoms, 147 k-points, 1,176-point k-mesh for the density of states): 48 s on 16 vCPUs (AMD EPYC).", "Together these used 29 vCPU-minutes."]}}